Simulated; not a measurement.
{"formula": "Sr2AlGeP", "space_group": "P2_1/m", "property": "point defect", "of": {"defect": "Ge vacancy"}, "method": {"name": "DD-RSH-CAM supercell at one k-point, with the atoms held where r²SCAN+rVV10 left them after a search in PBEsol, and corrected for its size", "program": "VASP 6.6.1, with our DFT code for the band gap and the permittivities, and pydefect 0.10.1 for the correction", "known_error": "Seven anion vacancies' levels were 0.2 eV from measured ones on average."}, "notes": ["Charges from +4 to 0 were calculated, in a supercell of 50 atoms whose images lie 10.9 Å apart. There, at one mean-value k-point, away from Γ, VASP relaxed 14 defect structures with PBEsol, and then, with r²SCAN+rVV10, the best at each charge that the defect held. A relaxation stops, often at its first step in the second functional, once it is predicted to gain under 4 meV more in the first or 8 meV in the second, and that gain is counted. One that runs out of steps may have up to 50 meV left. The size correction (after Kumagai and Oba) uses a static permittivity of 17 to 22 by axis.", "VASP then ran DD-RSH-CAM on four of the defect's structures and on the perfect cell, with the atoms held. Those are the states that were stable in r²SCAN or might become so, and the hybrid hasn't tested any other charge. The valence-band top is the perfect cell's highest level, moved by r²SCAN's step from its k-point to the true top, and the gap of 0.7 eV is DD-RSH-CAM's by our DFT code. DD-RSH-CAM's share of exact exchange falls from 100% at short range to 8% at long range, which is the inverse of the crystal's electronic permittivity, and is half way between at 0.4 Å."], "caution": "Some of these results are doubtful; see the notes after them.", "values": {"host_band_gap_eV": 0.67, "stable_charges": [2, 1, 0], "further_charges_may_be_stable": true, "transition_levels": [{"charges": "+2/+1", "above_valence_band_eV": null, "below_conduction_band_eV": null}, {"charges": "+1/0", "above_valence_band_eV": null, "below_conduction_band_eV": null}]}, "structure": {"cell": {"a": 7.521, "b": 4.246, "c": 9.296, "beta": 107.16}, "sites": [["Sr", "2e", 0.176, 0.25, 0.4004], ["Sr", "2e", 0.2295, 0.25, 0.9625], ["Al", "2e", 0.5078, 0.25, 0.7311], ["Ge", "2e", 0.6812, 0.25, 0.3031], ["P", "2e", 0.8235, 0.25, 0.8238]], "relaxed_in": "r²SCAN+rVV10", "starting_structure": "a calculated one from the Alexandria database"}, "ground_state": {"method": "r²SCAN+rVV10", "program": "our DFT code", "energy_above_hull_meV_per_atom": 47, "magnetic_order": "none"}, "notes_on_the_results": {"notes": ["A carrier is widely spread in the hybrid. In so small a cell its exchange with itself and the size correction then make its level too deep, so that isn't settled.", "As the Fermi level rises through the gap, the defect's charge goes from +2 to +1, then 0. (+2/+1) isn't settled, and came out 0.24 eV above the valence-band top and 0.43 eV below the conduction-band bottom. (+1/0) isn't settled, and came out 0.41 eV above the valence-band top and 0.26 eV below the conduction-band bottom. No negative state was found to be stable in the gap.", "Counting from the valence-band top, the study from r²SCAN+rVV10's energies, in HSE06's gap of 0.7 eV, has (+2/+1) at 0.27 eV; (+1/0) at 0.51 eV. That puts (+2/+1) 0.41 eV and (+1/0) 0.18 eV below HSE06's conduction-band bottom.", "At a charge of +2, its 2 nearest Al (at first 2.52 Å away) move about 0.15 Å outwards. At a charge of +1, with one unpaired electron and 36% of the atoms' spin on two Al and three Sr, its 2 nearest Al (at first 2.52 Å away) move by under 0.05 Å on average. At a charge of 0, its 2 nearest Al (at first 2.52 Å away) move about 0.1 Å inwards.", "At a charge of 0 a carrier has a wide orbital, which in so small a cell gains up to 0.14 eV too much by exchange with itself, so it may be bound that much less.", "No run was made at a negative charge, since the search stops where PBEsol shows no level of the defect's own for more electrons, so such a state isn't ruled out. That near the valence-band top, and at so high a charge, (+2/+1) may not lie in the gap at all, given the error of the correction for the cell's size.", "The study in r²SCAN has these doubts, which the hybrid hasn't tested. With the Fermi level at the valence-band top, P on Ge's site and a distant vacancy of P together cost 1.2 eV less, so there this vacancy may turn into such a pair.", "The remaining notes are on the crystal's structure and ground state.", "In r²SCAN+rVV10, a gap as narrow as this crystal's is often half the real one, or less."]}, "run_times": {"this_property": ["Our DFT code, r²SCAN DFPT permittivity and Born charges with their ground state (10 atoms, 84 k-points, 360-point k-mesh for the density and further k-points of its own for the field's response): 1.8 min on 16 vCPUs (AMD EPYC).", "Our DFT code, RPA@r²SCAN dielectric matrix at one q-point with its ground state (10 atoms, 2 k-points, 1,183 empty bands, 150 eV screening cutoff): 32 s on 16 vCPUs (Intel Xeon).", "Our DFT code, DD-RSH-CAM single point (10 atoms, 48 k-points): 79 s on 16 vCPUs (Intel Xeon).", "Our DFT code, DD-RSH-CAM's screened stand-in single point with band energies (10 atoms, 48 k-points, bands at 4 k-points): 5.2 min on 16 vCPUs (Intel Xeon).", "Our DFT code, r²SCAN single point, 2 runs (10 atoms): 9 s (36 k-points) and 24 s (144 k-points) on 4 vCPUs (AMD EPYC).", "Our DFT code, r²SCAN single point with band energies (10 atoms, 84 k-points, bands at 142 k-points): 16 s on 16 vCPUs (AMD EPYC).", "Our DFT code, r²SCAN single point with band energies, 3 runs (10 atoms, 84 k-points): from 18 s to 19 s (both of those: bands at 30 k-points) on 4 vCPUs (AMD EPYC), summing to 55 s.", "Our DFT code, HSE06 single point with band energies (10 atoms, 48 k-points, bands at 4 k-points): 1.9 min on 16 vCPUs (Intel Xeon).", "Our DFT code, r²SCAN single point with band energies (10 atoms, 72 k-points, bands at 4 k-points): 12 s on 4 vCPUs (Intel Xeon).", "Our DFT code, r²SCAN DFPT Γ-point phonons, permittivity and Born charges with their ground state (10 atoms, 84 k-points, 360-point k-mesh for the density and further k-points of its own for the field's response): 4.4 min on 16 vCPUs (Intel Xeon).", "pydefect, finite-size charge corrections, 18 runs: 2 to 4 s each on 4 vCPUs, summing to 43 s.", "Its runs, timed or not, include those on the perfect crystal, and the semilocal search for the defect's structures."]}}